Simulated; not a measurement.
{"formula": "Ca2LaAgF8", "space_group": "I4/mmm", "property": "lattice thermal conductivity", "of": {"temperature_K": 600}, "method": {"name": "the phonons' Boltzmann equation with three-phonon, four-phonon and isotope scattering, and wave-like tunnelling between branches, on forces from r²SCAN", "program": "The DFT code, phono3py 4.13 and FourPhonon 1.3, with our own scripts for the force constants", "known_error": "In our tests near 300 K, some in PBEsol, crystals that were too anharmonic for this method or had imaginary modes came out at 0.3 to 4 times the measured value."}, "notes": ["The crystal is taken as perfectly ordered, and any mixing of its elements on one kind of site, as in a solid solution, would usually lower the conductivity, and greatly if their masses differ widely.", "Wavevectors q are in the reciprocal axes of the conventional cell.", "The remaining notes are on the crystal's structure and ground state.", "r²SCAN puts Cu's and Ag's filled d levels too high, so such a compound's gap is typically 1 to 2 eV too narrow, and can close."], "caution": "Some of these results are doubtful; see the notes after them.", "values": {"conductivity_W_per_m_K": null}, "structure": {"cell": {"a": 5.569, "c": 11.314}, "sites": [["Ag", "2a", 0, 0, 0], ["Ca", "4d", 0, 0.5, 0.25], ["La", "2b", 0, 0, 0.5], ["F", "16m", 0.2421, 0.2421, 0.3681]], "relaxed_in": "r²SCAN", "starting_structure": "a calculated one, made by putting other elements into a structure from the Materials Project or the Crystallography Open Database and relaxing it with the learned potential PET-OMat"}, "ground_state": {"method": "r²SCAN", "program": "dft", "energy_above_hull_meV_per_atom": 38, "magnetic_order": "none"}, "notes_on_the_results": {"notes": ["The conductivity isn't settled, since in displacements as large as thermal motion's at 600 K the cubic forces are 31.1% of the harmonic ones, and we trust force constants of the lattice at rest only up to 30%. The fitted force constants give no imaginary phonon.", "Its phonons' widths are on average 11.6% of their frequencies, where we trust this perturbation theory only up to 8%. The solution itself came to 1.61 W/(m K), as a mean over directions. That and the figures below may be far off, and count as no values. In our tests, crystals that were too anharmonic mostly came out at 0.4 to 0.9 times their measured conductivities, but CuI at 4 times. The force constants were fitted to the forces in 76 randomly displaced supercells, with Born charges found by perturbation theory with r²SCAN.", "By direction, the solution came to 1.65 W/(m K) in the plane of a and b, and 1.53 along c.", "The heat capacity is 2.75 MJ/(m³ K). In displacements as large as classical thermal motion's, the cubic forces are 31% of the harmonic ones. The strongest bonds set that figure, which says little of a loosely held atom. Over all the modes, most of which carry little heat, the phonons' widths are on average 11.6% of their frequencies. Four-phonon collisions make 19% of the scattering of those that carry the heat.", "Half of the heat is carried by phonons below 50 cm⁻¹, and nine tenths below 222, in a spectrum that reaches 442. Half is carried by free paths of over 7.6 nm, in modes that hold 0.75% of the heat capacity. Half is carried by phonons that are faster than 2.4 km/s, and half by those that live longer than 2.5 ps. These medians follow whichever modes still carry the heat, so more scattering can raise them.", "By frequency, in steps of 50 cm⁻¹ from zero, the shares of the heat are 50, 22, 7, 7, 7 and 3%, with 4% above 300. By branch, counted from the lowest at each wavevector, the first 6 carry 19, 29, 21, 2, 1 and 2%, and the other 30 together 26%.", "These are the 8 modes with the largest shares of the heat on this mesh of 810 wavevectors, each with its number of equivalent wavevectors, its frequency, speed and lifetime, and their joint share: branch 2 at q = (1/9, 0, 1/5), ×8, 26 cm⁻¹, 2.8 km/s, 23 ps, 6.3%; branch 3 at q = (1/9, 0, 0), ×4, 35 cm⁻¹, 5.0 km/s, 10 ps, 5.6%; branch 3 at q = (0, 0, 1/5), ×2, 33 cm⁻¹, 5.6 km/s, 14 ps, 4.0%; branch 3 at q = (1/9, 0, 1/5), ×8, 46 cm⁻¹, 4.9 km/s, 4.2 ps, 3.6%; branch 2 at q = (1/9, 1/9, 0), ×4, 27 cm⁻¹, 2.7 km/s, 22 ps, 3.0%; branch 2 at q = (1/9, 1/9, 1/5), ×8, 30 cm⁻¹, 2.6 km/s, 11 ps, 2.4%; branch 1 at q = (1/9, 1/9, 1/5), ×8, 30 cm⁻¹, 2.6 km/s, 9.4 ps, 2.0%; branch 2 at q = (1/9, 0, 0), ×4, 17 cm⁻¹, 2.5 km/s, 14 ps, 1.9%. The modes nearest Γ also stand for the longer waves that the mesh misses, so their shares, and those of the lowest frequencies, depend on the mesh. The four-phonon rates are sampled at random, so the lifetime and share of a mode that is scattered mostly that way can be far off.", "It would be 16% higher without four-phonon scattering, the same with one isotope of each element, and the same by relaxation times. Tunnelling between modes gives 36% of it, or 0.58 W/(m K), which is left out of the shares of the heat above. Our own correction for the longest sound waves, which phono3py's mesh samples poorly, gives 9% of the conductivity. In grains of 100 nm, whose walls scatter every phonon, it is 1.45 W/(m K), or 90% as much. That includes 0.58 W/(m K) of tunnelling, which was calculated again with the walls' scattering added to the modes' widths. Of the heat in those grains, tunnelling aside, half is carried below 59 cm⁻¹ and nine tenths below 235, and the lowest three branches carry 63%. With tunnelling, the conductivity within such a grain is 1.49 W/(m K) along a, 1.49 along b and 1.35 along c. Tunnelling isn't calculated again for the mean values without four-phonon scattering and with one isotope of each element, but is held at 0.58 W/(m K).", "By the fitted force constants, the lowest optical mode at Γ is 93 cm⁻¹, moving the atoms mostly along c, with 71% of its kinetic energy on Ag and 24% on La; and the lowest mode of the waves that double the cell, at the zone-boundary point q = (0, 0, 1), is 59 cm⁻¹, moving the atoms mostly perpendicular to c, with 49% of its kinetic energy on Ag, 34% on La and 18% on F. A mode can be low because its atoms are heavy, so these shares needn't show which atom is held most loosely.", "At 600 K its phonons are strongly damped. Heat then also shifts their frequencies, which is left out, and can change the value by a third or more.", "A separate calculation of its harmonic spectrum, by frozen waves, found no imaginary mode at its own wavevectors."]}, "run_times": {"this_property": ["Drawing of randomly displaced supercells: 1 s on 4 vCPUs (AMD EPYC).", "r²SCAN single point, 68 runs: from 10 s (36 atoms, 4 k-points) to 26 s (48 atoms, 2×2×2 k-mesh) on 4 vCPUs (AMD EPYC), summing to 22 min.", "r²SCAN single point, 12 runs: from 8 s (60 atoms, 6 k-points) to 16 s (60 atoms, 12 k-points) on 16 vCPUs (AMD EPYC), summing to 2.2 min.", "r²SCAN DFPT permittivity and Born charges with their ground state (12 atoms, 75 k-points, further k-points of its own for the field's response): 11 s on 16 vCPUs (AMD EPYC).", "phono3py and FourPhonon, phonon Boltzmann transport with three-phonon scattering and randomly sampled four-phonon processes, after a fit of force constants to given forces (12 atoms, 810 three-phonon q-points): 4.0 min on 16 vCPUs (AMD EPYC).", "Together these used 3.2 vCPU-hours."]}}